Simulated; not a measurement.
{"material": "amorphous Ge₂₀Te₆₅S₁₅", "family": "selector and phase-change alloys", "design": {"base": "Te", "second": "Ge", "second_percent": 20, "third": "S", "third_percent": 15, "fourth": null, "fourth_percent": 0}, "nominal_atomic_percent": {"Ge": 20.0, "S": 15.0, "Te": 65.0}, "method": "One cell of this glass, which learned potentials quenched from the melt and DFT then relaxed. One cell's values scatter about the glass's. The melts were cooled under a load, which was chosen to bring six trial glasses near their measured densities. So fast a quench leaves more disorder than a real glass has, and the composition may really crystallise or unmix. VASP then calculated the cells in r²SCAN+rVV10 at one k-point, without spin. A cell counts as relaxed if no force is over 0.15 eV/Å. A learned potential proposes how the ions follow a strain or a field, and directions in which it slides are pinned. That can leave one cell's modulus a fifth too high. The moduli are Voigt's averages, an upper bound. Neighbours are counted within 0.4 Å of the sum of their covalent radii but not across four-membered rings, and their means are over the atoms. The mean bond length averages each kind of bond's median. The formation energy is from the elements' crystals and molecules, whose runs had their own cutoff and k-meshes, with no correction. The electrons' responses are plain r²SCAN's. The spectrum is of independent electrons on a finer mesh, with the empty bands raised by HSE06's shift. Tauc's line is fitted where α is 100,000 to 400,000 per cm. The index is at 1550 nm, from that spectrum alone. The index leaves out the defects' absorption, below the Tauc gap or under 0.25 eV in r²SCAN. A nearly gapless cell's index can be a fifth from the others'.", "check_against_measurements": {"summary": "Against measurements on chalcogenide films and glasses, this method's mean error, and its root-mean-square error in a change, were: density 3% low and 4% (32 cases, and 1 with no value); Young's modulus 14% low and 20% (32 cases); index 7% high and 11% (18 cases); dielectric constant κ 4% high and 24% (8 cases, and 2 with no value); Tauc gap 22% low and 29% (27 cases). Over amorphous materials of all sorts, they were 1% high and 2% for 50 bond lengths, and 1% high and 13% for 53 coordination numbers. Between like materials the Tauc gap did no better than predicting no change. There were too few cases to judge dielectric constant κ. No formation energy or thermal conductivity was compared.", "properties": {"density": {"bar": "met", "least_change_taken_as_resolved": "10%"}, "Young's modulus": {"bar": "missed, with an error in a change of 20%, against a bar of 13% and 44% for predicting no change", "least_change_taken_as_resolved": "22%"}, "refractive index": {"bar": "missed, with an error in a change of 11%, against a bar of 3.5% and 22% for predicting no change", "least_change_taken_as_resolved": "13%"}, "mean bond length": {"bar": "missed, with an error in a change of 2.7% among films, against a bar of 2% and 22% for predicting no change", "least_change_taken_as_resolved": "4%"}, "mean coordination number": {"bar": "missed, with an error in a change of 13% (15% among films), against a bar of 10% and 69% for predicting no change", "least_change_taken_as_resolved": "17%"}}, "failed": {"Tauc gap, between like materials": "an error in a change of 29%, against a bar of 9% and 24% for predicting no change"}}, "atoms_in_the_cell": {"Ge": 20, "S": 15, "Te": 65}, "density_g_per_cm3": 5.016, "youngs_modulus_gpa": 20.171, "mean_coordination": 2.4, "mean_bond_length_angstrom": 2.599, "formation_energy_ev_per_atom": 0.009, "bulk_modulus_gpa": 15.617, "shear_modulus_gpa": 7.85, "failures": [], "structure_from_the_learned_potential": {"cubic_cell_side_angstrom": 14.944, "positions_angstrom": {"Ge": [[6.126, 14.322, 12.699], [11.214, 7.381, 5.012], [1.481, 12.688, 7.818], [12.597, 4.965, 7.05], [1.241, 4.977, 2.791], [1.915, 8.709, 2.506], [3.594, 7.138, 3.531], [11.962, 11.536, 0.113], [5.72, 9.426, 4.578], [9.474, 3.301, 7.497], [11.04, 8.045, 1.436], [12.569, 1.951, 9.442], [5.84, 1.957, 10.814], [9.488, 13.71, 13.467], [8.394, 7.601, 14.238], [9.092, 4.229, 4.222], [2.357, 2.217, 0.225], [13.926, 13.803, 1.828], [6.187, 10.49, 14.469], [13.184, 14.671, 13.336]], "S": [[13.093, 11.721, 2.014], [4.884, 1.274, 12.757], [8.842, 8.127, 1.433], [12.77, 0.259, 0.601], [3.429, 5.231, 2.382], [10.172, 2.707, 5.456], [10.013, 12.584, 0.437], [10.684, 5.072, 8.194], [11.884, 9.297, 14.692], [12.381, 5.478, 4.857], [7.767, 9.5, 13.202], [7.586, 14.546, 14.342], [12.974, 12.311, 13.247], [5.754, 7.557, 3.335], [11.737, 8.878, 3.401]], "Te": [[9.896, 3.656, 1.792], [3.966, 9.377, 6.51], [10.373, 8.405, 10.646], [1.53, 0.35, 3.914], [10.276, 6.576, 12.659], [9.231, 11.822, 11.649], [8.396, 0.364, 2.873], [3.312, 3.972, 13.446], [6.458, 3.729, 4.369], [5.436, 12.534, 7.546], [6.269, 2.792, 1.611], [13.864, 7.038, 8.037], [1.823, 9.11, 10.891], [7.269, 12.775, 5.491], [14.787, 7.183, 2.769], [14.328, 10.42, 5.359], [8.722, 6.742, 5.003], [2.486, 2.0, 5.905], [1.026, 4.314, 5.337], [13.682, 14.822, 4.211], [12.729, 3.92, 11.072], [1.417, 0.189, 13.759], [1.707, 1.612, 10.14], [2.904, 6.83, 6.031], [0.44, 3.384, 11.891], [1.425, 13.365, 0.918], [13.95, 14.786, 10.357], [11.888, 8.752, 7.161], [4.154, 1.085, 1.844], [5.11, 9.258, 10.553], [4.01, 2.968, 9.24], [7.014, 3.983, 7.57], [4.722, 12.175, 13.068], [8.2, 9.785, 5.26], [10.756, 0.859, 12.756], [2.078, 6.458, 9.802], [0.934, 12.126, 11.642], [10.482, 13.633, 3.903], [14.169, 8.793, 11.875], [7.015, 14.605, 10.297], [3.224, 13.522, 5.985], [10.573, 14.644, 6.536], [0.174, 3.163, 1.307], [1.97, 6.296, 14.227], [7.566, 3.926, 10.964], [6.974, 9.523, 8.343], [9.491, 12.418, 7.752], [11.276, 12.44, 9.961], [7.155, 11.521, 1.686], [2.127, 9.691, 0.089], [14.292, 6.42, 13.307], [6.534, 5.8, 14.506], [8.402, 7.311, 9.004], [14.16, 13.985, 7.626], [2.874, 13.086, 9.964], [10.034, 1.379, 9.206], [13.687, 2.614, 7.173], [8.144, 3.697, 13.657], [11.848, 5.538, 1.107], [4.498, 8.495, 14.355], [0.725, 10.149, 7.762], [1.516, 10.985, 3.692], [4.835, 6.549, 10.18], [6.818, 0.662, 5.097], [4.788, 11.341, 3.021]]}}, "structure_relaxed_by_dft": {"cubic_cell_side_angstrom": 15.016, "positions_angstrom": {"Ge": [[6.145, 14.358, 12.781], [11.286, 7.446, 5.012], [1.504, 12.757, 7.925], [12.589, 5.087, 7.154], [1.252, 4.963, 2.768], [1.958, 8.72, 2.541], [3.664, 7.139, 3.46], [12.044, 11.554, 0.175], [5.867, 9.376, 4.569], [9.495, 3.35, 7.48], [11.166, 8.067, 1.417], [12.621, 2.003, 9.492], [5.899, 1.962, 10.908], [9.534, 13.622, 13.54], [8.427, 7.701, 14.235], [9.108, 4.233, 4.114], [2.325, 2.186, 0.144], [13.943, 13.935, 1.855], [6.182, 10.572, 14.652], [13.138, 14.68, 13.383]], "S": [[13.162, 11.832, 2.091], [4.957, 1.276, 12.862], [8.962, 8.212, 1.348], [12.729, 0.242, 0.569], [3.454, 5.178, 2.38], [10.206, 2.759, 5.435], [10.06, 12.548, 0.483], [10.605, 5.182, 8.18], [12.11, 9.323, 14.807], [12.462, 5.55, 4.936], [7.695, 9.614, 13.264], [7.623, 14.468, 14.431], [13.04, 12.327, 13.365], [5.855, 7.522, 3.296], [11.817, 8.932, 3.399]], "Te": [[10.068, 3.582, 1.772], [4.312, 9.189, 6.677], [9.845, 8.448, 10.403], [1.477, 0.438, 3.88], [10.221, 6.772, 12.517], [9.46, 11.686, 11.735], [8.344, 0.477, 2.853], [3.246, 3.986, 13.419], [6.493, 3.701, 4.262], [5.485, 12.68, 7.533], [6.19, 2.728, 1.554], [13.773, 7.168, 8.198], [1.975, 9.077, 11.008], [7.411, 12.915, 5.476], [14.898, 7.207, 2.813], [14.495, 10.544, 5.45], [8.81, 6.752, 4.849], [2.391, 1.999, 5.937], [0.996, 4.369, 5.316], [13.737, 15.011, 4.231], [12.62, 3.792, 11.339], [1.452, 0.097, 13.779], [1.735, 1.594, 10.337], [2.958, 6.816, 5.966], [0.381, 3.588, 11.929], [1.375, 13.464, 0.965], [13.998, 14.869, 10.363], [11.829, 8.852, 7.179], [4.149, 0.948, 1.683], [5.175, 9.365, 10.583], [4.031, 2.89, 9.298], [7.0, 3.914, 7.607], [4.681, 12.244, 13.277], [8.294, 9.808, 5.49], [10.71, 0.77, 12.796], [2.195, 6.408, 10.089], [0.892, 12.146, 11.681], [10.273, 13.671, 3.901], [14.345, 8.84, 11.904], [7.045, 14.665, 10.37], [3.19, 13.625, 6.022], [10.618, 14.766, 6.506], [0.162, 3.169, 1.251], [2.023, 6.327, 14.316], [7.646, 3.926, 11.109], [7.016, 9.863, 8.273], [9.447, 12.623, 7.883], [11.422, 12.494, 9.973], [7.267, 11.545, 1.788], [2.141, 9.72, 0.127], [14.433, 6.464, 13.346], [6.645, 5.816, 14.641], [7.963, 7.145, 8.726], [14.192, 13.981, 7.688], [2.885, 13.186, 10.086], [10.088, 1.401, 9.162], [13.777, 2.779, 7.276], [8.332, 3.791, 13.774], [11.995, 5.565, 1.147], [4.524, 8.562, 14.469], [0.818, 10.212, 7.833], [1.726, 10.954, 3.886], [5.038, 6.708, 9.901], [6.809, 0.704, 5.176], [4.898, 11.347, 3.153]]}}, "run_times": ["melt and quench on a learned NEP in LAMMPS, and an anneal on PET-MAD-S 1.6, 6 runs (100 atoms): 963 to 1,015 s each on 4 vCPUs (AMD EPYC).", "r²SCAN+rVV10 relaxation in VASP, 6 runs (100 atoms): 1,157 to 4,072 s each on 16 vCPUs (AMD EPYC, Intel Xeon).", "r²SCAN response to a field in VASP, with no result, 3 runs: 129 to 3,752 s each on 16 vCPUs (AMD EPYC, Intel Xeon).", "r²SCAN+rVV10 elastic constants in VASP, 6 runs (100 atoms): 997 to 2,035 s each on 16 vCPUs (AMD EPYC, Intel Xeon).", "HSE06 levels in VASP, 4 runs (100 atoms): 217 to 292 s each on 16 vCPUs (AMD EPYC).", "r²SCAN optical spectrum in VASP, 4 runs (100 atoms): 464 to 904 s each on 16 vCPUs (AMD EPYC, Intel Xeon).", "r²SCAN response to a field in VASP (100 atoms): 1,369 s on 16 vCPUs (Intel Xeon).", "r²SCAN+rVV10 force constants in VASP (100 atoms): 1,080 s on 16 vCPUs (AMD EPYC)."]}